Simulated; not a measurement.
{"formula": "NiPdF2", "space_group": "R-3m", "property": "a calculation that gave no result", "of": {"calculation": "the spins' linear response", "settings": {"transition": "Néel", "functional": "r2SCAN"}}, "method": {"name": "the spins' linear response, for the crystal as relaxed in r²SCAN+U+rVV10 (U = 2.4 eV on Ni)", "program": "dft"}, "notes": ["The remaining notes are on the crystal's structure and ground state.", "r²SCAN+U+rVV10 can choose the wrong magnetic order, or give one to a crystal that really has none."], "caution": "The crystal's structure or ground state is in some doubt; see the notes after the results.", "structure": {"cell": {"a": 2.869, "c": 23.519}, "sites": [["Ni", "3a", 0, 0, 0], ["Pd", "3b", 0, 0, 0.5], ["F", "6c", 0, 0, 0.3793]], "relaxed_in": "r²SCAN+U+rVV10 (U = 2.4 eV on Ni)", "starting_structure": "a calculated one from the Alexandria database"}, "ground_state": {"method": "r²SCAN+U+rVV10", "program": "dft", "energy_above_hull_meV_per_atom": 533, "magnetic_order": "antiferromagnetic", "kind_of_order_is_decided_in_this_method": false}, "notes_on_the_results": {"notes": ["The calculation in r²SCAN gave no ordering temperature. The response leaves out the U with which the crystal was relaxed. The response couldn't be completed, as happens where a moment dies on the finer mesh or the state is unstable, so there are no values.", "The remaining notes are on the crystal's structure and ground state.", "The crystal's strongest bonds, judged by their lengths, formed layers before its relaxation, and now form a three-dimensional network.", "The magnetic order is undecided, since the lowest states are too close to rank with confidence.", "The crystal comes out as a metal with its U, which suits insulators: a U favours moments, and an order of charges or orbitals that would open a gap can be missed."]}, "run_times": {"this_calculation": ["r²SCAN single point (8 atoms, 169 k-points, spin-polarised, light settings): 26 s on 4 vCPUs (AMD EPYC).", "r²SCAN single point with exchange couplings, stopped by an error (8 atoms, 968 k-points, spin-polarised): 8.0 min on 16 vCPUs (AMD EPYC).", "Together these used 2.2 vCPU-hours."]}}